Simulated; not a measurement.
{"formula": "IrSn2", "space_group": "Fm-3m", "property": "Bader charges", "method": {"name": "r²SCAN, with Bader's analysis of the density", "program": "our DFT code", "known_error": "In our tests on over 100 crystals, our DFT code's and VASP's mean charges of an element differed by 0.01 e in the median, and by about 0.3 e at most, in perchlorates, where our DFT code's match a calculation with all the electrons."}, "notes": ["A Bader charge is not an oxidation state: in a salt it's usually smaller, and in an alloy it also counts how the atoms share the space.", "Our own script averages the atoms' charges, and gives any maximum of the density on a bond between two like atoms of a non-metal or metalloid to those atoms.", "Electrons between the atoms, as in an electride, count as an atom's unless the density has a maximum there.", "The values leave out spin–orbit coupling."], "caution": "The crystal's structure or ground state is in some doubt; see the notes after the results.", "structure": {"cell": {"a": 6.367}, "sites": [["Ir", "4a", 0, 0, 0], ["Sn", "8c", 0.25, 0.25, 0.25]], "relaxed_in": "r²SCAN", "starting_structure": "a measured one from the Crystallography Open Database"}, "values": {"mean_charges_e": {"Ir": -1.39, "Sn": 0.69}, "mean_basin_volumes_Å3": {"Ir": 24.4, "Sn": 20.1}}, "ground_state": {"method": "r²SCAN", "program": "our DFT code", "energy_above_hull_meV_per_atom": 0, "magnetic_order": "none"}, "notes_on_the_results": {"notes": ["The remaining notes are on the crystal's structure and ground state.", "Learned potentials relaxed some other structures of this formula and put them higher, and DFT didn't calculate them, so one may still be lower."]}, "run_times": {"this_property": ["Our DFT code, r²SCAN single point with Bader charges (3 atoms, 15×15×15 k-mesh): 7 s on 4 vCPUs (AMD EPYC)."]}}